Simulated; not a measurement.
{"material": "amorphous SiO₂/largely crystalline HfO₂ with an oxide layer of 75% Ce and 25% Ac", "family": "dipole layers between amorphous silica and largely crystalline hafnia", "design": {"dopant": "Ac", "codopant": "Ce", "share": 75}, "added_cations_1e14_per_cm2": {"Ac": 1.81, "Ce": 5.44}, "method": "Learned potentials made this structure. NEP89 quenched the two films, and PET-MAD relaxed them, and then, with every mass set to 25 u, melted the middle of the stack at 5000 K, held it at 3200 K for 4.5 ps, cooled it to 1400 K in 9 ps and then to 100 K, and relaxed it. r²SCAN at 500 eV (PAW, Γ point, dipole correction) then relaxed it for up to 12 steps, towards 0.12 eV/Å. Atoms tagged 0 stayed where the potentials put them, and those tagged 2 moved as one body. The undoped stacks' and crystalline oxides' values were calculated beforehand in the DFT code, with the same PAW files. A threshold shift is the vacuum step of a blank, which is the same stack with a layer of HfO₂, less this stack's.", "check_against_measurements": "This method missed its check: for six elements, differences between mean shifts were 0.32 V off, where 0.25 was allowed and predicting no change gives 0.44. That supports a large change's direction, and not its size. The other quantities are unchecked. No measured shift was compared for Ac. No measured shift was compared for Ce.", "limits": "There is no silicon channel, gate metal or fixed charge, and the layer was put at the interface by hand. The potentials have no explicit long-range electrostatics. PET-MAD's energies favour large dipoles more than r²SCAN's do, so it probably exaggerates differences between layers. The slab's free faces can set its gap. The melt's height is fixed by an assumed volume for each oxide, which the added thickness mostly repeats.", "note": "This is one small glass. Its step scatters from glass to glass by 0.6 to 1.2 V, depending on the layer, so only the mean of many is a prediction. A state's shares are as the DFT code divides it among the atoms, and another division would give other shares.", "zero_of_the_shifts": "The blank only adds HfO₂ to HfO₂, which should shift nothing, yet its vacuum step lies 0.26 ± 0.05 V from that of the stack with no layer, for an unknown cause. So the zero of these shifts is unsure by about that much, and those from the blank were mostly more negative than the measured ones.", "threshold_shift_of_all_cells_V": {"mean": -0.595, "standard_error": 0.069, "cells": 121, "mean_from_the_stack_with_no_layer": -0.328}, "r2SCAN": {"vacuum_step_hafnia_less_silica_eV": -1.226, "slab_gap_eV": 1.463, "highest_filled_state_shares": {"O": 0.87, "Si": 0.0, "Hf": 0.03, "Ce": 0.1, "Ac": 0.0}, "lowest_empty_state_shares": {"O": 0.04, "Si": 0.0, "Hf": 0.0, "Ce": 0.95, "Ac": 0.0}, "threshold_shift_V": 0.429, "largest_force_left_eV_per_angstrom": 0.842, "dopants": {"Ac": {"effective_coordination_number": 7.73, "oxygen_bond_angstrom": 2.623, "share_of_its_oxygens_on_Si": 0.33, "share_of_its_oxygens_on_Hf": 0.72}, "Ce": {"effective_coordination_number": 4.8, "oxygen_bond_angstrom": 2.219, "share_of_its_oxygens_on_Si": 0.35, "share_of_its_oxygens_on_Hf": 0.65}}, "Si_O_Si_bridges": 41, "oxygens_on_one_Si": 15, "O_O_bonds": 0}, "structure_from_the_learned_potentials": {"cell_angstrom": [10.5, 10.5, 30.0], "elements": "O Si O O Si O O O Si O O O Si Si O O Si O O Si Si Si O O O O O O O Si Si O O Si O Si Si O Si O O O O O O O Si O O Si O Si O Si O Si O O O Si O O O Si O O Si Si O O O O O O Hf O O Hf O Hf O Hf O O Hf O O O O O O Hf O O Hf Hf O O Hf O Hf O O O O O O Hf Hf Hf O Hf O Hf Hf O Hf O O O O Hf O O O Hf Hf O O Hf O O O Hf O O Hf O O O Hf O O O O O Ce O Ce O O Ce O Ce O Ce Ac O Ce Ac O O O O O O O", "tags": "11101001111001111000000001101101110011010000100011111010011010010000101122212222121121212211212111112211211111222112112211221221122212111222122111111111111111111111111", "positions_angstrom": [[8.557, 2.891, 17.05], [7.359, 7.785, 12.252], [5.971, 6.154, 9.356], [5.727, 4.44, 7.542], [4.399, 8.085, 12.022], [9.86, 3.636, 6.142], [4.069, 10.345, 7.88], [7.563, 7.89, 10.646], [2.041, 0.625, 10.975], [6.841, 3.751, 9.825], [3.117, 7.423, 12.79], [3.89, 1.062, 5.538], [5.192, 7.603, 6.326], [3.648, 0.157, 13.467], [1.122, 4.674, 10.234], [3.18, 5.847, 9.376], [1.573, 6.057, 9.51], [2.062, 2.992, 5.891], [9.553, 6.292, 6.3], [6.739, 4.906, 8.699], [4.602, 10.347, 6.335], [10.162, 10.208, 6.768], [0.714, 2.523, 8.078], [4.682, 3.587, 5.454], [3.867, 2.398, 7.796], [4.46, 9.664, 12.442], [2.349, 3.354, 12.317], [0.279, 1.008, 5.97], [8.765, 2.006, 9.441], [8.524, 8.651, 9.606], [3.622, 2.554, 6.177], [0.987, 7.226, 10.45], [1.752, 9.61, 10.544], [8.86, 4.664, 17.124], [6.201, 0.14, 6.503], [4.479, 6.776, 9.17], [0.585, 8.635, 11.148], [0.639, 1.46, 10.537], [4.22, 1.172, 8.822], [1.989, 8.491, 17.017], [7.399, 4.626, 5.566], [4.439, 8.884, 5.628], [8.222, 4.952, 8.013], [5.248, 6.187, 5.531], [5.822, 1.404, 9.251], [1.017, 6.368, 8.007], [5.783, 4.693, 5.949], [9.318, 7.638, 8.635], [3.012, 1.401, 17.66], [1.133, 4.251, 11.804], [1.561, 6.76, 15.057], [2.349, 6.298, 13.701], [7.748, 9.162, 13.011], [8.778, 4.847, 6.466], [0.482, 8.588, 12.721], [7.301, 9.563, 7.005], [8.658, 9.953, 6.227], [1.116, 5.594, 12.807], [3.274, 1.192, 10.108], [10.303, 7.266, 7.391], [7.235, 1.678, 11.467], [10.142, 0.188, 8.322], [4.367, 7.405, 7.696], [7.122, 2.157, 9.935], [7.586, 9.566, 8.608], [0.325, 8.695, 6.737], [10.347, 1.604, 9.089], [0.586, 2.57, 6.462], [10.143, 3.68, 12.128], [6.732, 8.081, 6.603], [9.67, 9.308, 10.563], [4.342, 7.872, 10.4], [8.721, 9.445, 22.532], [5.222, 6.722, 22.731], [1.723, 8.196, 24.117], [3.617, 7.9, 20.715], [3.464, 1.8, 24.541], [10.469, 0.36, 23.011], [5.215, 4.193, 22.534], [10.469, 5.609, 23.018], [10.472, 5.186, 20.865], [5.224, 8.196, 24.121], [5.353, 4.827, 18.354], [9.967, 4.355, 15.828], [6.97, 0.358, 23.018], [1.519, 6.682, 19.341], [6.968, 1.798, 24.546], [6.531, 2.731, 20.536], [10.472, 9.491, 24.484], [1.72, 6.722, 22.729], [6.841, 0.02, 20.93], [7.36, 1.199, 17.234], [1.718, 1.472, 22.725], [8.644, 2.977, 14.065], [8.716, 2.945, 24.122], [1.7, 8.413, 20.556], [3.234, 9.819, 14.805], [0.292, 0.984, 17.053], [3.14, 3.202, 14.209], [8.454, 4.588, 18.779], [1.716, 2.944, 24.118], [6.975, 9.492, 24.494], [4.521, 3.886, 15.936], [7.687, 8.187, 19.53], [3.471, 7.052, 24.541], [3.969, 2.93, 19.816], [3.684, 0.394, 20.964], [3.959, 3.145, 17.75], [10.047, 2.192, 15.604], [5.423, 4.398, 20.373], [10.468, 1.797, 24.542], [3.47, 5.609, 23.016], [8.721, 6.722, 22.73], [1.371, 1.104, 18.666], [1.846, 4.637, 20.069], [8.719, 1.475, 22.729], [1.779, 6.504, 17.247], [10.015, 5.982, 17.586], [3.474, 9.494, 24.492], [10.473, 7.05, 24.545], [3.791, 6.696, 17.132], [8.71, 9.784, 20.341], [5.227, 9.443, 22.536], [5.22, 1.471, 22.732], [10.372, 0.964, 13.919], [8.723, 8.196, 24.119], [6.969, 5.607, 23.019], [1.702, 9.787, 19.278], [3.565, 5.275, 20.908], [3.469, 0.358, 23.015], [6.959, 4.24, 24.495], [1.726, 9.443, 22.531], [4.287, 1.574, 13.892], [5.216, 2.946, 24.12], [8.452, 0.573, 15.664], [5.068, 9.716, 18.928], [5.193, 1.164, 20.001], [8.71, 4.195, 22.537], [6.974, 7.048, 24.546], [1.716, 4.193, 22.535], [5.482, 5.638, 16.522], [10.462, 4.24, 24.491], [3.465, 4.243, 24.492], [1.526, 2.776, 15.152], [0.928, 2.827, 19.654], [5.788, 7.428, 12.542], [4.181, 9.053, 16.862], [5.656, 1.942, 18.05], [9.116, 1.59, 12.447], [2.312, 0.605, 12.567], [8.346, 0.586, 18.814], [9.324, 5.064, 13.862], [10.21, 0.54, 20.863], [5.539, 8.328, 20.505], [5.788, 7.592, 15.912], [9.142, 6.51, 19.603], [9.008, 2.826, 20.388], [8.171, 6.522, 12.905], [7.449, 8.984, 15.205], [0.708, 9.298, 14.966], [2.386, 4.548, 18.073], [3.449, 5.199, 14.061], [6.842, 5.776, 20.881], [6.046, 10.246, 16.422], [10.137, 8.252, 20.538], [9.171, 8.156, 15.615], [7.527, 5.315, 16.369]]}, "structure_after_r2SCAN": {"cell_angstrom": [10.5, 10.5, 30.0], "elements": "O Si O O Si O O O Si O O O Si Si O O Si O O Si Si Si O O O O O O O Si Si O O Si O Si Si O Si O O O O O O O Si O O Si O Si O Si O Si O O O Si O O O Si O O Si Si O O O O O O Hf O O Hf O Hf O Hf O O Hf O O O O O O Hf O O Hf Hf O O Hf O Hf O O O O O O Hf Hf Hf O Hf O Hf Hf O Hf O O O O Hf O O O Hf Hf O O Hf O O O Hf O O Hf O O O Hf O O O O O Ce O Ce O O Ce O Ce O Ce Ac O Ce Ac O O O O O O O", "tags": "11101001111001111000000001101101110011010000100011111010011010010000101122212222121121212211212111112211211111222112112211221221122212111222122111111111111111111111111", "positions_angstrom": [[9.142, 2.947, 16.824], [7.336, 8.039, 12.3], [5.966, 6.146, 9.371], [5.727, 4.44, 7.542], [4.42, 8.248, 11.836], [9.86, 3.636, 6.142], [4.069, 10.345, 7.88], [7.594, 7.936, 10.702], [2.01, 0.7, 10.92], [6.845, 3.761, 9.845], [3.045, 7.693, 12.532], [3.89, 1.062, 5.538], [5.192, 7.603, 6.326], [3.955, 0.375, 13.08], [0.98, 4.719, 10.168], [3.157, 5.891, 9.469], [1.537, 6.097, 9.52], [2.062, 2.992, 5.891], [9.553, 6.292, 6.3], [6.739, 4.906, 8.699], [4.602, 10.347, 6.335], [10.162, 10.208, 6.768], [0.714, 2.523, 8.078], [4.682, 3.587, 5.454], [3.867, 2.398, 7.796], [4.602, 9.852, 12.007], [2.199, 3.362, 12.188], [0.279, 1.008, 5.97], [8.746, 2.042, 9.267], [8.524, 8.663, 9.592], [3.622, 2.554, 6.177], [0.971, 7.3, 10.448], [1.754, 9.68, 10.478], [9.154, 4.65, 16.682], [6.201, 0.14, 6.503], [4.479, 6.776, 9.17], [0.572, 8.74, 11.093], [0.607, 1.493, 10.537], [4.22, 1.172, 8.822], [2.578, 8.612, 16.636], [7.399, 4.626, 5.566], [4.439, 8.884, 5.628], [8.222, 4.952, 8.013], [5.248, 6.187, 5.531], [5.824, 1.42, 9.265], [1.017, 6.368, 8.007], [5.783, 4.693, 5.949], [9.318, 7.638, 8.635], [3.579, 1.222, 17.46], [0.956, 4.255, 11.723], [1.69, 6.957, 14.718], [2.323, 6.435, 13.325], [7.781, 9.451, 12.985], [8.778, 4.847, 6.466], [0.402, 8.852, 12.67], [7.301, 9.563, 7.005], [8.658, 9.953, 6.227], [1.011, 5.657, 12.637], [3.246, 1.272, 10.073], [10.303, 7.266, 7.391], [7.377, 1.647, 11.413], [10.142, 0.188, 8.322], [4.367, 7.405, 7.696], [7.185, 2.16, 9.896], [7.586, 9.566, 8.608], [0.325, 8.695, 6.737], [10.347, 1.604, 9.089], [0.586, 2.57, 6.462], [9.984, 3.651, 12.091], [6.732, 8.081, 6.603], [9.659, 9.368, 10.504], [4.422, 7.976, 10.256], [8.706, 9.57, 21.855], [5.207, 6.847, 22.055], [1.708, 8.321, 23.44], [3.655, 8.134, 20.126], [3.449, 1.926, 23.864], [10.453, 0.485, 22.334], [5.2, 4.318, 21.858], [10.454, 5.734, 22.341], [10.507, 5.342, 20.21], [5.209, 8.32, 23.445], [5.419, 4.876, 17.725], [10.347, 4.371, 15.228], [6.955, 0.483, 22.342], [1.703, 6.769, 18.737], [6.952, 1.923, 23.869], [6.482, 2.757, 19.822], [10.457, 9.616, 23.808], [1.705, 6.847, 22.052], [6.884, 0.088, 20.251], [7.615, 1.355, 16.47], [1.703, 1.597, 22.048], [8.309, 2.848, 14.073], [8.701, 3.07, 23.445], [1.673, 8.374, 19.966], [3.72, 10.106, 14.492], [0.946, 1.183, 16.906], [3.497, 3.384, 13.718], [8.231, 4.782, 18.143], [1.701, 3.069, 23.442], [6.96, 9.617, 23.818], [4.942, 3.974, 15.21], [7.688, 8.289, 18.885], [3.456, 7.177, 23.864], [3.977, 3.098, 19.019], [3.489, 0.725, 20.142], [3.961, 3.176, 16.904], [10.806, 2.347, 15.552], [5.414, 4.426, 19.719], [10.453, 1.922, 23.865], [3.454, 5.734, 22.339], [8.706, 6.847, 22.054], [1.958, 1.136, 18.72], [1.894, 4.74, 19.425], [8.704, 1.6, 22.052], [2.091, 6.591, 16.696], [10.302, 5.7, 17.264], [3.459, 9.619, 23.816], [10.458, 7.174, 23.869], [4.049, 6.632, 16.22], [8.75, 9.876, 19.658], [5.212, 9.568, 21.859], [5.205, 1.596, 22.055], [10.911, 1.464, 13.798], [8.708, 8.321, 23.442], [6.954, 5.732, 22.343], [1.504, 9.709, 18.684], [3.596, 5.406, 20.254], [3.454, 0.483, 22.338], [6.944, 4.365, 23.819], [1.711, 9.568, 21.855], [4.657, 1.808, 13.234], [5.201, 3.071, 23.444], [9.047, 0.494, 15.2], [5.211, 9.749, 18.321], [5.16, 1.25, 19.078], [8.695, 4.32, 21.861], [6.958, 7.173, 23.87], [1.701, 4.318, 21.858], [5.791, 5.65, 16.013], [10.446, 4.365, 23.815], [3.45, 4.368, 23.816], [2.482, 2.86, 15.364], [1.067, 2.912, 19.223], [5.757, 7.641, 12.538], [4.623, 9.095, 16.321], [5.9, 2.144, 17.213], [8.89, 1.243, 12.87], [2.434, 0.647, 12.486], [8.369, 0.669, 18.115], [9.009, 4.883, 13.619], [10.264, 0.638, 20.21], [5.621, 8.344, 19.943], [6.422, 7.601, 15.981], [9.038, 6.558, 19.086], [9.06, 2.85, 19.623], [8.12, 6.916, 13.2], [8.124, 8.748, 15.194], [1.184, 9.605, 14.815], [2.536, 4.663, 17.433], [3.508, 5.381, 13.485], [6.766, 5.957, 20.203], [6.532, 10.299, 15.8], [10.095, 8.263, 19.971], [9.889, 8.325, 16.018], [7.957, 5.218, 15.648]]}, "run_times": ["melt and quench of 2 cells with the learned potential PET-MAD, 64 runs (167 atoms): 2,176 to 5,663 s each on 4 vCPUs (AMD EPYC, Intel Xeon).", "r²SCAN relaxation, 126 runs (167 atoms): 623 to 8,731 s each on 16 vCPUs (AMD EPYC, Intel Xeon).", "HSE06 single point, 4 runs (167 atoms): 1,169 to 1,828 s each on 16 vCPUs (AMD EPYC, Intel Xeon).", "r²SCAN relaxation, with no result as it passed its time limit: 21,604 s on 16 vCPUs (Intel Xeon)."]}